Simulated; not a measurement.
{"title": "On fluorinated wurtzite ZnO(10-10), with 11.9 F per nm², AlCl(CH₃)₂ hands one Cl to one Zn atom, and leaves with one of the surface's halogen atoms", "sort": "barrier of a ligand exchange", "process": "A model of a step in thermal atomic layer etching. Materials and reagents are varied systematically, so this pair needn't be a known or workable etch.", "equation": "F* + AlCl(CH₃)₂ → Cl* + AlF(CH₃)₂", "notation": "A star marks what is bound to the surface. Each gas is the one written molecule, though some would condense or form dimers, as those of Al and Ga do strongly.", "surface": "fluorinated wurtzite ZnO(10-10), with 11.9 F per nm². The reacting atom is one of the top Zn atoms, chosen for its bonds to F. It starts with 4 F and 1 O as neighbours, of which no F is terminal. Only paths that hand the ligand to that atom were searched.", "series": [{"series": "On fluorides and fluorinated surfaces, AlCl(CH₃)₂ hands one Cl to a metal atom, and leaves with one of the surface's halogen atoms", "what_changes": "the surface", "here": "fluorinated wurtzite ZnO(10-10), with 11.9 F per nm²"}, {"series": "On fluorinated wurtzite ZnO(10-10), with 11.9 F per nm², a reagent hands one Cl to one Zn atom, and leaves with one of the surface's halogen atoms", "what_changes": "the reagent", "here": "AlCl(CH₃)₂"}, {"series": "On fluorinated wurtzite ZnO(10-10), with 11.9 F per nm², a compound of Al hands one Cl to one Zn atom, and leaves with one of the surface's halogen atoms", "what_changes": "the ligands that stay", "here": "AlCl(CH₃)₂"}, {"series": "On fluorinated wurtzite ZnO(10-10), with 11.9 F per nm², Al(CH₃)₂L hands one L to one Zn atom, and leaves with one of the surface's halogen atoms", "what_changes": "the ligand L", "here": "Cl"}, {"series": "On fluorinated wurtzite ZnO(10-10), with 11.9 F per nm², AlCl(CH₃)₂ hands one Cl after another to one Zn atom", "what_changes": "the number that the atom has already", "here": 0}], "method": {"slab": "The slab was cut from the bulk crystal, with 4 bilayers, of which the lowest 2 are held. Some of the top layer's O were each exchanged for two F, at places that were sought with the learned potential PET-MAD and ranked in r²SCAN+rVV10. That layer is an oxyfluoride, with about a quarter of the F below the surface. Its back has the same ending, which is held too. For this record DFT relaxed all but the 72 held atoms of the slab's 144 (Zn₆₄O₄₈F₃₂), in a periodic cell of 12.23 by 12.23 Å at 116° (1.34 nm²) that is 30 Å high.", "dft": "Plane-wave PAW DFT, with a cutoff of 570 eV (around which the plane waves fade out), the Γ point alone, Gaussian smearing of 0.02 eV and a dipole correction. Each gas is one molecule in a box, at the same cutoff. Structures were converged on r²SCAN+rVV10's own forces, to 0.03 eV/Å unless a doubt says otherwise, by our optimiser, in which a learned potential only chooses the next point. Each energy is then a single point with a search for lower electronic states, magnetic ones included. The values in HSE06-D3(BJ), rev-vdW-DF2 and RPBE are such single points on r²SCAN+rVV10's structures, and not those methods' own minima or saddles. RPBE has no dispersion term, so can put a state that dispersion binds, as it does a large adsorbed molecule, far too high.", "search": "Paths were searched with the potential PET-MAD (PET-MAD-S 1.6, learned from r²SCAN without spin), with D3(BJ) added. From 16 choices of reacting atoms it relaxed 287 poses with the bonds half made, tried to climb from 59 of them to saddles, and drove the bonds from 20 other starts, and found 19 paths, repeats included. The choices were of these sorts: Al goes to a bridging F of the same Zn atom; Al goes to a bridging F that isn't bonded to that Zn atom. 7 of the lowest paths were then tried in the DFT run that gave the path that was first chosen. Each saddle has a negative curvature in DFT, and was followed down on both sides. A lower path, or another reaction altogether, may exist. Any barrier between the gas and the path's start wasn't searched for in DFT. Where a path's products lie above its saddle, it was ranked mostly by their energy in the potential. The potential also searched for deeper bound states, from about 30 starts in which the ligand had already passed.", "zero_point_terms": "They are harmonic, from the vibrations of 17 atoms at and around the reacting bonds, with all the others held.", "warnings": "The optimiser's points go through the program's interface for dynamics, which can warn of a trajectory's energy whenever the search jumps to an unrelated structure. A real change of electronic state at a given structure shows against its single point, and is then listed as a doubt."}, "known_errors": ["This sort missed our check against the temperatures at which chlorosilanes begin to exchange Cl for F on fluoride powders, which tests only an order. Over 14 cases, the path's highest point over the free reagent in r²SCAN+rVV10 put 16 of 22 like pairs (73%) in the measured order, where the mark was 75% and chance gives 50%. No other reagent or sort of surface was tested. Si(CH₃)₄, which doesn't react, lay above SiCl₄ on 5 of the 5 fluorides that have both values, where the mark was 5 of 6. No single step's measured barrier was found.", "A search with twice the effort and another seed led DFT to a highest saddle or a product over 0.1 eV lower in 8 of 28 repeated cases (by up to 1.19 eV), and to another sort of outcome in 3. On bare oxides alone, it found a lower one in 4 of 7. A finer k-mesh changed 14 cases' energies by 0.003 eV on average (0.4% of their mean size), and by at most 0.01.", "Molecules and crystals passed our check of the changes between like cases, against measured or tabulated enthalpies, which include the vibrations that these energies lack. r²SCAN+rVV10's mean errors, with their shares of the enthalpies' mean size, were 0.17 eV (5%) for 19 sublimations of halides, 0.10 eV (9%) for 13 gaseous dimers and adducts, 0.31 eV (33%) for 9 gas reactions that each exchange two to four F for Cl (half of it from InF₃ alone) and 0.33 eV (35%) for 4 reactions that form gaseous acetylacetonates. In the first two groups its values mostly lie above the enthalpies. On r²SCAN+rVV10's structures the four shares were 4, 8, 50 and 52% in HSE06-D3(BJ); 11, 10, 39 and 46% in rev-vdW-DF2; 43, 42, 41 and 53% in RPBE; 4, 5, 35 and 24% in ωB97M-V.", "Energies are electronic ones, extrapolated to no smearing, with no zero-point, thermal or entropy terms and no spin–orbit coupling. They hold for this slab and coverage, and the slab's size wasn't varied for this case."], "reacting_bonds": {"site_and_mechanism": "Al goes to a bridging F of the same Zn atom", "bonds_to_form": ["Cl146–Zn131", "Al145–F144"], "bonds_to_break": ["Al145–Cl146"], "bonds_free_to_break_or_stay": ["F144–Zn131"]}, "outcome": "One saddle was found on the path. This path's largest rise is from the path's end to the products apart. Off this path, a larger rise is the leaving molecule's desorption (with any later settling of the surface), after the exchange, from the most strongly bound state that a separate search found. ", "values": [{"quantity": "barrier", "definition": "The energy of the saddle less that of the path's start.", "eV": {"r²SCAN+rVV10": 0.02, "HSE06-D3(BJ)": 0.05, "rev-vdW-DF2": 0.04, "RPBE": 0.14}, "agreement": "The slab's 3 methods with dispersion span 0.03 eV.", "zero_point_term_to_add_eV": {"r²SCAN+rVV10": 0.0}}, {"quantity": "saddle's energy from the gas", "definition": "The energy of the saddle less that of the reactants apart. It's negative where the saddle lies below the gas's level.", "eV": {"r²SCAN+rVV10": -2.02, "HSE06-D3(BJ)": -1.9, "rev-vdW-DF2": -1.65, "RPBE": -0.45}, "agreement": "The slab's 3 methods with dispersion agree on the sign, and span 0.37 eV, or 18% of r²SCAN+rVV10's value. RPBE, without dispersion, has the same sign as r²SCAN+rVV10.", "zero_point_term_to_add_eV": {"r²SCAN+rVV10": 0.04}}, {"quantity": "reverse barrier", "definition": "The energy of the saddle less that of the path's end.", "eV": {"r²SCAN+rVV10": 0.48, "HSE06-D3(BJ)": 0.48, "rev-vdW-DF2": 0.44, "RPBE": 0.43}, "agreement": "The slab's 3 methods with dispersion span 0.04 eV, or 8% of r²SCAN+rVV10's value.", "zero_point_term_to_add_eV": {"r²SCAN+rVV10": 0.0}}, {"quantity": "largest rise", "definition": "Each method's own largest rise from one state to a later one, between the reactants and the products, among the path's states that it calculated. In r²SCAN+rVV10 it's from the path's end to the products apart.", "eV": {"r²SCAN+rVV10": 1.74, "HSE06-D3(BJ)": 1.59, "rev-vdW-DF2": 1.33, "RPBE": 0.26}, "agreement": "The slab's 3 methods with dispersion span 0.41 eV, or 24% of r²SCAN+rVV10's value.", "zero_point_term_to_add_eV": {"r²SCAN+rVV10": -0.04}}, {"quantity": "adsorption energy", "definition": "The energy of the path's start less that of the reactants apart. It's negative where the gas binds. That state is a chemically bound adduct, with Al145–F144 formed. Only places near the reacting sites were searched.", "eV": {"r²SCAN+rVV10": -2.04, "HSE06-D3(BJ)": -1.95, "rev-vdW-DF2": -1.69, "RPBE": -0.59}, "agreement": "The slab's 3 methods with dispersion agree on the sign, and span 0.35 eV, or 17% of r²SCAN+rVV10's value. RPBE, without dispersion, has the same sign as r²SCAN+rVV10.", "zero_point_term_to_add_eV": {"r²SCAN+rVV10": 0.04}}, {"quantity": "reaction energy", "definition": "The energy of the products apart less that of the reactants apart. It's negative where the step releases energy. The surface after was relaxed from this path's end, and may not be in its lowest form.", "eV": {"r²SCAN+rVV10": -0.76, "HSE06-D3(BJ)": -0.79, "rev-vdW-DF2": -0.77, "RPBE": -0.63}, "agreement": "The slab's 3 methods with dispersion agree on the sign, and span 0.03 eV, or 4% of r²SCAN+rVV10's value. RPBE, without dispersion, has the same sign as r²SCAN+rVV10.", "zero_point_term_to_add_eV": {"r²SCAN+rVV10": 0.0}}, {"quantity": "reaction energy before anything leaves", "definition": "The energy of the path's end less that of the reactants apart.", "eV": {"r²SCAN+rVV10": -2.5, "HSE06-D3(BJ)": -2.38, "rev-vdW-DF2": -2.09, "RPBE": -0.88}, "agreement": "The slab's 3 methods with dispersion agree on the sign, and span 0.41 eV, or 16% of r²SCAN+rVV10's value. RPBE, without dispersion, has the same sign as r²SCAN+rVV10.", "zero_point_term_to_add_eV": {"r²SCAN+rVV10": 0.04}}, {"quantity": "desorption energy of what leaves", "definition": "The energy of the products apart less that of the path's end. It includes the surface's relaxation afterwards, and no barrier to it was searched for.", "eV": {"r²SCAN+rVV10": 1.74, "HSE06-D3(BJ)": 1.59, "rev-vdW-DF2": 1.33, "RPBE": 0.26}, "agreement": "The slab's 3 methods with dispersion agree on the sign, and span 0.41 eV, or 24% of r²SCAN+rVV10's value. RPBE, without dispersion, has the same sign as r²SCAN+rVV10.", "zero_point_term_to_add_eV": {"r²SCAN+rVV10": -0.04}}, {"quantity": "energy of the deepest bound state that a separate search found", "definition": "From the reactants apart. The potential proposed it, and DFT relaxed it. The way into it wasn't calculated. In it the exchange is done, and the molecule that is to leave is still adsorbed. It has the bonds Zn131–Cl146 2.29, Zn132–F144 2.07, Zn133–Cl146 2.28, F142–Al145 1.84, F144–Al145 1.79, Al145–C147 1.94 and Al145–C151 1.94 Å.", "eV": {"r²SCAN+rVV10": -2.62, "HSE06-D3(BJ)": -2.51, "rev-vdW-DF2": -2.21, "RPBE": -1.11}, "agreement": "The slab's 3 methods with dispersion agree on the sign, and span 0.41 eV, or 16% of r²SCAN+rVV10's value. RPBE, without dispersion, has the same sign as r²SCAN+rVV10."}, {"quantity": "rise from that state", "definition": "The energy of the leaving gas and the surface after the step, less that state's. It is the leaving molecule's desorption (with any later settling of the surface), after the exchange, from the most strongly bound state that a separate search found. It matters only if the molecule reaches that state. The other values count from the path's own states.", "eV": {"r²SCAN+rVV10": 1.86, "HSE06-D3(BJ)": 1.71, "rev-vdW-DF2": 1.45, "RPBE": 0.48}, "agreement": "The slab's 3 methods with dispersion span 0.41 eV, or 22% of r²SCAN+rVV10's value."}], "rate_constants": {"about": "log₁₀ of rates in s⁻¹ over one saddle at one site, by harmonic transition-state theory. Each takes its method's energies, and r²SCAN+rVV10's quantum vibrations of the atoms that the zero-point terms cover, with those under 50 cm⁻¹ raised to that. The spread is that of the methods with dispersion. It isn't the whole error, since tunnelling, other paths, anharmonic motion and the other atoms' entropy are left out. None is given where a barrier is too low for the theory, or from a molecule that the method binds by under 3kT. They haven't been checked against measurements, and aren't rates of growth or etching.", "tables": [{"of": "From the path's start over the saddle. The molecule can desorb instead, so this doesn't rank gases by how readily they react. The products lie above this saddle, so the whole step can be far slower.", "rates": [{"celsius": 150, "log10_per_second": {"r²SCAN+rVV10": null, "HSE06-D3(BJ)": 11.6, "rev-vdW-DF2": 11.7, "RPBE": 10.5}}, {"celsius": 250, "log10_per_second": {"r²SCAN+rVV10": null, "HSE06-D3(BJ)": 11.7, "rev-vdW-DF2": 11.8, "RPBE": 10.8}}, {"celsius": 350, "log10_per_second": {"r²SCAN+rVV10": null, "HSE06-D3(BJ)": 11.8, "rev-vdW-DF2": 11.9, "RPBE": 11.0}}]}, {"of": "Backwards from the path's end over the saddle. The molecule can desorb instead, so this doesn't rank gases by how readily they react.", "rates": [{"celsius": 150, "log10_per_second": {"r²SCAN+rVV10": 6.3, "HSE06-D3(BJ)": 6.3, "rev-vdW-DF2": 6.7, "RPBE": 6.8}, "spread_in_decades": 0.4}, {"celsius": 250, "log10_per_second": {"r²SCAN+rVV10": 7.4, "HSE06-D3(BJ)": 7.4, "rev-vdW-DF2": 7.7, "RPBE": 7.8}, "spread_in_decades": 0.3}, {"celsius": 350, "log10_per_second": {"r²SCAN+rVV10": 8.1, "HSE06-D3(BJ)": 8.2, "rev-vdW-DF2": 8.4, "RPBE": 8.5}, "spread_in_decades": 0.3}]}]}, "notes": ["The bond Al145–F144 is already made at the path's start, so the reagent is chemically bound there, and any barrier to that bond's forming is unknown."], "states": {"about": "All of these are r²SCAN+rVV10's, unless a key names another method. An atom's number is its place in the cell, and a bonded neighbour is any atom within about 1.3 times the sum of the covalent radii, which at a saddle can be a mere contact. Energies count from the surface before the step, with any arriving gas far away. An imaginary wavenumber is from DFT's curvature along a direction that the optimiser's model gave, so its size is a lower limit. A slab's gap and edges are those of the whole thin slab at its k-points, surface states and underside included, so they aren't the material's own. Where a molecule has no bound empty level, its LUMO is a state of its box. The dipole is the whole cell's, and is positive where its positive end is on top.", "in_order": [{"state": "the surface before the step", "is": "a minimum", "lengths_Å": {"F144–Zn131": 1.94}, "bonded_neighbours_Å": {"Zn131": "F139 1.92, F144 1.94, F122 2.08, F107 2.23, O117 2.01", "F144": "Zn131 1.94, Zn133 1.94"}, "bader_charges_e": {"Zn131": 1.46, "F144": -0.74}, "gap_eV": {"r²SCAN+rVV10": 1.79, "HSE06-D3(BJ)": 3.08}, "band_edges_from_the_vacuum_eV": {"r²SCAN+rVV10": {"highest_filled": -7.93, "lowest_empty": -6.14}, "HSE06-D3(BJ)": {"highest_filled": -8.88, "lowest_empty": -5.8}}, "dipole_e_Å": -0.04}, {"state": "the arriving gas", "is": "a molecule of AlC₂H₆Cl", "lengths_Å": {"Al145–Cl146": 2.11}, "bonded_neighbours_Å": {"Al145": "C151 1.94, C147 1.94, Cl146 2.11", "Cl146": "Al145 2.11"}, "bader_charges_e": {"Al145": 2.36, "Cl146": -0.85}, "homo_lumo_gap_eV": {"r²SCAN+rVV10": 5.82, "HSE06-D3(BJ)": 6.49}}, {"state": "the path's start", "is": "a minimum", "energy_eV": -2.04, "lengths_Å": {"Cl146–Zn131": 2.5, "Al145–F144": 1.77, "Al145–Cl146": 2.43, "F144–Zn131": 2.15}, "bonded_neighbours_Å": {"Zn131": "F139 1.93, F122 2.12, F144 2.15, F107 2.18, O117 2.01, Cl146 2.50", "F144": "Al145 1.77, Zn131 2.15", "Al145": "F144 1.77, C151 1.93, C147 1.94, Cl146 2.43", "Cl146": "Zn133 2.38, Zn131 2.50, Al145 2.43"}, "bader_charges_e": {"Zn131": 1.44, "F144": -0.88, "Al145": 2.42, "Cl146": -0.7, "sum over the atoms from the gas": 0.22}, "gap_eV": {"r²SCAN+rVV10": 1.13, "HSE06-D3(BJ)": 2.09}, "dipole_e_Å": 0.18, "other_bonds_since_the_reactants": "Zn133–Cl146 formed, and Zn133–F144 parted"}, {"state": "the saddle", "is": "a saddle", "energy_eV": -2.02, "lengths_Å": {"Cl146–Zn131": 2.44, "Al145–F144": 1.76, "Al145–Cl146": 2.58, "F144–Zn131": 2.2}, "angles_deg": {"Al145–Cl146–Zn131": 84, "F144–Zn131–Cl146": 76, "Cl146–Al145–F144": 80, "Zn131–F144–Al145": 116}, "imaginary_wavenumber_per_cm": 62, "bonded_neighbours_Å": {"Zn131": "F139 1.93, F122 2.13, F144 2.20, F107 2.21, O117 2.01, Cl146 2.44", "F144": "Al145 1.76, Zn131 2.20, Zn113 2.27", "Al145": "F144 1.76, C151 1.93, C147 1.94, Cl146 2.58", "Cl146": "Zn133 2.36, Zn131 2.44, Al145 2.58"}, "bader_charges_e": {"Zn131": 1.43, "F144": -0.88, "Al145": 2.42, "Cl146": -0.67}, "gap_eV": {"r²SCAN+rVV10": 1.25, "HSE06-D3(BJ)": 2.21}, "dipole_e_Å": 0.22, "other_bonds_since_the_reactants": "Zn113–F144 and Zn133–Cl146 formed, and Zn133–F144 parted"}, {"state": "the path's end", "is": "a minimum", "energy_eV": -2.5, "lengths_Å": {"Cl146–Zn131": 2.31, "Al145–F144": 1.79, "Al145–Cl146": 3.73, "F144–Zn131": 2.18}, "bonded_neighbours_Å": {"Zn131": "F139 1.94, F144 2.18, F122 2.20, O117 2.05, Cl146 2.31", "F144": "Al145 1.79, Zn131 2.18, Zn113 2.27", "Al145": "F144 1.79, F143 1.85, C151 1.94, C147 1.94", "Cl146": "Zn133 2.28, Zn131 2.31"}, "bader_charges_e": {"Zn131": 1.42, "F144": -0.88, "Al145": 2.46, "Cl146": -0.59}, "gap_eV": {"r²SCAN+rVV10": 0.86, "HSE06-D3(BJ)": 1.82}, "dipole_e_Å": 0.07, "other_bonds_since_the_reactants": "Zn113–F144, Zn133–Cl146 and F143–Al145 formed, and Zn133–F144 parted"}, {"state": "the surface after the step", "is": "a minimum", "lengths_Å": {"Cl146–Zn131": 2.29}, "bonded_neighbours_Å": {"Zn131": "F139 1.93, F122 2.08, F107 2.20, O117 2.02, Cl146 2.29", "Cl146": "Zn133 2.28, Zn131 2.29"}, "bader_charges_e": {"Zn131": 1.39, "Cl146": -0.58}, "gap_eV": {"r²SCAN+rVV10": 1.79, "HSE06-D3(BJ)": 3.07}, "band_edges_from_the_vacuum_eV": {"r²SCAN+rVV10": {"highest_filled": -7.9, "lowest_empty": -6.11}, "HSE06-D3(BJ)": {"highest_filled": -8.85, "lowest_empty": -5.78}}, "dipole_e_Å": -0.02, "other_bonds_since_the_reactants": "Zn133–Cl146 formed"}, {"state": "the leaving gas", "is": "a molecule of AlC₂H₆F", "lengths_Å": {"Al145–F144": 1.66}, "bonded_neighbours_Å": {"F144": "Al145 1.66", "Al145": "F144 1.66, C151 1.94, C147 1.94"}, "bader_charges_e": {"F144": -0.89, "Al145": 2.41}, "homo_lumo_gap_eV": {"r²SCAN+rVV10": 6.16, "HSE06-D3(BJ)": 6.7}}]}, "structures": {"about": "Positions in Å of the reacting groups and the atoms that hold them, with the vacuum along +z. The minima and saddles are r²SCAN+rVV10's. The slab is periodic in its plane, so two bonded atoms may be printed a cell apart.", "the path's start": "F107 -1.10 4.85 15.85; Zn113 -0.97 8.21 16.27; O117 0.67 7.15 16.33; F122 1.84 4.50 16.86; Zn131 0.14 5.59 17.49; Zn133 2.04 7.96 17.59; F139 -0.86 4.15 18.29; F143 -3.34 9.32 18.81; F144 -1.19 7.03 18.39; Al145 -0.70 7.42 20.04; Cl146 1.46 6.52 19.40; C147 -0.35 9.31 20.32; H148 0.30 9.46 21.18; H149 0.14 9.79 19.46; H150 -1.28 9.85 20.52; C151 -1.45 6.13 21.27; H152 -1.31 5.11 20.91; H153 -1.02 6.20 22.27; H154 -2.53 6.29 21.38", "the saddle": "F107 -1.10 4.86 15.85; Zn113 -0.97 8.20 16.24; O117 0.68 7.15 16.32; F122 1.84 4.50 16.89; Zn131 0.14 5.62 17.51; Zn133 2.03 7.94 17.63; F139 -0.90 4.19 18.29; F143 -3.16 9.16 18.79; F144 -1.28 7.14 18.23; Al145 -1.04 7.72 19.88; Cl146 1.26 6.62 19.43; C147 -0.39 9.51 20.21; H148 0.27 9.51 21.08; H149 0.19 9.94 19.38; H150 -1.21 10.20 20.44; C151 -1.98 6.51 21.05; H152 -1.73 5.46 20.84; H153 -1.78 6.69 22.11; H154 -3.06 6.61 20.91", "the path's end": "F107 -1.09 4.86 15.85; Zn113 -0.93 8.20 16.28; O117 0.70 7.15 16.35; F122 1.84 4.48 16.85; Zn131 0.16 5.66 17.65; Zn133 2.08 7.87 17.73; F139 -0.95 4.20 18.29; F143 -3.06 9.08 18.75; F144 -1.23 7.20 18.30; Al145 -1.84 8.08 19.72; Cl146 1.49 6.42 19.38; C147 -0.55 9.40 20.35; H148 0.10 8.99 21.13; H149 0.10 9.77 19.55; H150 -1.05 10.27 20.79; C151 -2.87 6.80 20.76; H152 -2.23 5.97 21.09; H153 -3.31 7.24 21.66; H154 -3.68 6.36 20.18", "the deeper bound state": "F107 -1.08 4.82 15.80; O117 0.62 7.15 16.28; F122 1.66 4.55 16.62; Zn131 0.12 5.59 17.45; Zn132 4.52 2.87 17.44; Zn133 1.95 7.94 17.69; F139 -1.00 4.19 18.22; F142 5.76 3.99 18.97; F144 3.33 4.16 18.54; Al145 4.31 4.49 19.99; Cl146 0.80 6.78 19.28; C147 4.46 6.40 20.30; H148 5.34 6.65 20.89; H149 4.52 7.00 19.38; H150 3.59 6.77 20.85; C151 4.01 3.12 21.32; H152 3.02 3.20 21.77; H153 4.08 2.11 20.90; H154 4.74 3.18 22.14"}, "run_times": ["search for a molecule's low forms with the learned potential OrbMol-v2, 2 runs (10 atoms): 18 to 21 s each on 8 vCPUs (AMD EPYC).", "search for the step's paths with the learned potential PET-MAD and D3(BJ) (154 atoms): 5,898 s on 16 vCPUs (AMD EPYC).", "r²SCAN+rVV10 relaxation, with the learned potential PET-MAD choosing the steps, 16 runs (144 to 154 atoms): 44 to 227 s each on 16 vCPUs (AMD EPYC, AMD EPYC 9755, Intel Xeon, Intel Xeon 6975P-C).", "r²SCAN+rVV10 single point, with a search for lower electronic states, 22 runs (144 to 154 atoms): 71 to 195 s each on 16 vCPUs (AMD EPYC, AMD EPYC 9755, Intel Xeon, Intel Xeon 6975P-C).", "r²SCAN+rVV10 relaxation of a molecule in the DFT code, with the learned potential PET-MAD choosing the steps, 3 runs (10 atoms): 19 to 42 s each on 8 vCPUs (AMD EPYC).", "r²SCAN+rVV10 single point of a molecule in the DFT code, with a search for lower electronic states, 5 runs (10 atoms): 26 to 54 s each on 8 vCPUs (AMD EPYC).", "r²SCAN+rVV10 search for saddles and their ends in the DFT code, with the learned potential PET-MAD choosing the steps (154 atoms): 2,018 s on 16 vCPUs (AMD EPYC).", "rev-vdW-DF2 single point of a molecule in the DFT code, with a search for lower electronic states, 4 runs (10 atoms): 18 to 37 s each on 8 vCPUs (AMD EPYC).", "RPBE single point of a molecule in the DFT code, with a search for lower electronic states, 4 runs (10 atoms): 11 to 21 s each on 8 vCPUs (AMD EPYC).", "HSE06-D3(BJ) single point of a molecule in the DFT code, with a search for lower electronic states, 4 runs (10 atoms): 29 to 37 s each on 8 vCPUs (AMD EPYC).", "rev-vdW-DF2 single point, with a search for lower electronic states, 4 runs (144 to 154 atoms): 48 to 190 s each on 16 vCPUs (AMD EPYC, AMD EPYC 9755).", "RPBE single point, with a search for lower electronic states, 4 runs (144 to 154 atoms): 33 to 115 s each on 16 vCPUs (AMD EPYC, AMD EPYC 9755).", "HSE06-D3(BJ) single point, with a search for lower electronic states, 3 runs (144 to 154 atoms): 15 to 28 s each on one H100.", "rev-vdW-DF2 single points on 4 structures in the DFT code, with a search for lower electronic states, 2 runs (154 atoms): 393 to 670 s each on 16 vCPUs (AMD EPYC, AMD EPYC 9755).", "RPBE single points on 4 structures in the DFT code, with a search for lower electronic states, 2 runs (154 atoms): 247 to 396 s each on 16 vCPUs (AMD EPYC, AMD EPYC 9755).", "HSE06-D3(BJ) single points on 4 structures in the DFT code, with a search for lower electronic states (154 atoms): 70 s on one H200.", "r²SCAN+rVV10 force constants by finite differences in the DFT code, 10 runs (144 to 154 atoms): 528 to 2,593 s each on 16 vCPUs (AMD EPYC, AMD EPYC 9755, Intel Xeon 6975P-C).", "r²SCAN+rVV10 force constants by finite differences in the DFT code, 2 runs (10 atoms): 241 to 352 s each on 8 vCPUs (AMD EPYC).", "search for bound states with the learned potential PET-MAD and D3(BJ), 2 runs (154 atoms): 383 to 392 s each on 16 vCPUs (AMD EPYC).", "r²SCAN+rVV10 search for a saddle and its ends in the DFT code, with the learned potential PET-MAD choosing the steps (154 atoms): 746 s on 16 vCPUs (AMD EPYC 9755).", "HSE06-D3(BJ) single points on 4 structures in the DFT code, with a search for lower electronic states (154 atoms): 80 s on one H100.", "HSE06-D3(BJ) single point, with a search for lower electronic states (144 atoms): 15 s on one H200.", "ωB97M-V single point, with a search for lower electronic states, 2 runs (144 atoms): 29 to 31 s each on one H200.", "search for low forms with the learned potential PET-MAD and D3(BJ) (144 atoms): 975 s on 16 vCPUs (AMD EPYC).", "r²SCAN+rVV10 relaxation of a molecule in the DFT code, with the learned potential OrbMol-v2 choosing the steps, 2 runs (10 atoms): 19 to 28 s each on 16 vCPUs (AMD EPYC).", "a run of the DFT code that needed more memory, 2 runs (10 atoms): 33 to 49 s each on 8 vCPUs (AMD EPYC).", "ωB97M-V single point of a molecule in the DFT code, with a search for lower electronic states, 2 runs (10 atoms): 17 to 19 s each on one H200."]}